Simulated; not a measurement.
{"formula": "Bi2Cu2HfO4S2", "space_group": "I4/mmm", "property": "refractive index and optical absorption", "method": {"name": "r²SCAN by independent particles, moved to HSE06's gap, without excitons, local fields, phonons or spin–orbit coupling", "program": "dft", "known_error": "In our tests on 54 crystals with direct gaps over 1.2 eV, it missed the refractive index measured below the gap by 3% on average, while Abbe numbers were about a quarter too high, and absorption near the edge was often only half the measured."}, "notes": ["If p, d or f levels of Bi form a band edge, spin–orbit coupling mixes them, which can shrink the spread between polarisations.", "The onsets share the error of HSE06's gap. In our tests on 56 compounds of Tl, Pb or Bi, HSE06 without spin–orbit coupling missed the measured gap by 0.5 eV on average, and was usually too wide.", "The remaining notes are on the crystal's structure and ground state.", "r²SCAN binds monovalent Cu in oxides too weakly against divalent Cu and the metal, by about 0.1 eV for each Cu atom in our test against measurement. So it makes Cu₂O unstable against CuO and Cu, though the real one is stable.", "The ground state's two gaps alone don't show whether spin–orbit coupling has inverted the bands.", "r²SCAN puts Cu's and Ag's filled d levels too high, so such a compound's gap is typically 0.8 to 1.5 eV too narrow, and can close.", "With spin–orbit coupling a gap in r²SCAN is usually too narrow, unless the bands are inverted, so it needn't be nearer the real one than the gap without."], "caution": "Some of these results are doubtful; see the notes after them.", "values": {"refractive_index_at_long_wavelengths": 2.91, "electronic_permittivity": 8.46, "refractive_index_at_589_nm": 3.25, "refractive_index_at_589_nm_by_polarisation": {"across c": 3.26, "along c": 3.23}, "birefringence_at_long_wavelengths": 0.026, "birefringence_at_589_nm": 0.026, "abbe_number": null, "onset_of_direct_absorption_at_1_per_μm_eV": 1.8, "onset_above_band_gap_eV": 0.41, "onset_of_direct_absorption_at_10_per_μm_eV": 2.62, "direct_absorption_at_589_nm_per_μm": 2.0, "efficiency_of_an_ideal_solar_cell_0.5_μm_thick_by_direct_absorption_percent": 18.1}, "structure": {"cell": {"a": 3.727, "c": 22.893}, "sites": [["Bi", "4e", 0, 0, 0.3881], ["Cu", "4d", 0, 0.5, 0.25], ["Hf", "2a", 0, 0, 0], ["O", "8g", 0, 0.5, 0.054], ["S", "4e", 0, 0, 0.1849]], "relaxed_in": "r²SCAN", "starting_structure": "a calculated one from the Alexandria database"}, "ground_state": {"method": "r²SCAN", "program": "dft", "energy_above_hull_meV_per_atom": 50, "magnetic_order": "none"}, "notes_on_the_results": {"notes": ["Every transition is moved up by 0.70 eV, which makes the least direct gap 1.76 eV, as in HSE06. The band gap in HSE06 is 1.39 eV, and without phonons nothing is absorbed between the two.", "The transition across r²SCAN's least direct gap, at Γ, is allowed: its Kane energy 2|p|²/m is 1.13 eV, as a mean over polarisations (1.7 across c and 0.00 along c). That is summed over the 2 transitions within about 0.03 eV of the lowest.", "Some polarisation reaches 1 per μm at 1.78 eV, and at 2.19 eV all of them do, a spread of 0.41 eV. By axis, it is first reached at 1.78 eV across c and 2.19 eV along c.", "Up to 9 eV, the mean ε₂, smoothed by 0.1 eV, has peaks of 7.0 at 3.1 eV, 8.8 at 4.6 eV and 13 at 6.5 eV.", "Light of 589 nm lies above the direct gap, so the index there is the real part of a complex one, which we haven't tested and which can change fast with the wavelength. The mean index rises by 0.3868 from 656 to 486 nm, for an Abbe number of 5.8, which doesn't count, since the crystal absorbs at or near those wavelengths.", "Sunlight (AM1.5G) offers 33.3 mA/cm² above the band gap of 1.39 eV, of which a film 500 nm thick on a mirror, with no reflection at its front, absorbs 18.3 by direct transitions. With only the radiative loss of a perfect absorber with that gap, a film's efficiency would be 18.1%. With so indirect a gap a real film also absorbs with a phonon's help, as silicon does, and could be far more efficient.", "Spin–orbit coupling, which is left out, narrows the least direct gap by 0.41 eV, and may move the onsets by as much. The absorption at 589 nm could then be much stronger. A solar cell's efficiency could be far from this one."]}, "run_times": {"this_property": ["HSE06 single point with band energies (11 atoms, 147 k-points, bands at 3 k-points): 35 s on 16 vCPUs (AMD EPYC).", "r²SCAN single point with independent-particle optics, 2 runs (11 atoms, 200 k-points): 17 s (1 k-point for the optics, 20 empty bands) and 2.0 min (40 empty bands, k·p interpolation between the k-points) on 4 vCPUs (AMD EPYC).", "Together these used 18 vCPU-minutes."]}}